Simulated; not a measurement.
{"material": "amorphous Fe₇₄B₂₀P₆", "nominal_atomic_percent": {"B": 20.0, "Fe": 74.0, "P": 6.0}, "how_its_cells_were_made": "The learned potential PET-OMat-S 1.0 cooled 4 melts of about 100 atoms (starting temperature 2300 to 2500 K) at 63 to 67 K/ps, with its pressure corrected to DFT's, to 45% of their starting temperature, and then to 300 K in a few ps. VASP, in r²SCAN at one k-point, with collinear spin from a ferromagnetic start, then relaxed each glass's atoms and volume at 0 K. So fast a quench leaves more disorder than a real glass has, and the composition may really crystallise or unmix.", "cell": "Number 1 of 4. One cell's values scatter about the glass's.", "atoms_in_the_cell": {"B": 20, "Fe": 74, "P": 6}, "structure": {"method": "A learned potential's quench, relaxed in r²SCAN by VASP.", "cubic_cell_side_angstrom": 10.145, "positions_angstrom": {"B": [[1.91, 0.5, 1.6], [3.05, 7.02, 8.47], [2.0, 6.59, 2.48], [4.83, 3.69, 1.88], [7.69, 1.3, 10.03], [7.63, 1.49, 3.19], [7.4, 2.57, 4.66], [9.75, 9.12, 8.61], [2.41, 3.17, 9.9], [4.98, 9.58, 3.2], [4.55, 7.6, 5.82], [10.04, 2.15, 7.83], [0.44, 5.55, 9.94], [4.78, 2.33, 2.94], [9.95, 4.37, 1.25], [3.21, 4.26, 5.26], [5.94, 4.76, 6.5], [3.37, 7.55, 1.72], [6.92, 9.06, 8.26], [4.42, 0.63, 9.89]], "Fe": [[6.23, 5.18, 1.09], [3.69, 9.58, 1.35], [5.99, 4.46, 8.74], [3.34, 0.85, 3.31], [9.79, 1.17, 9.68], [0.41, 1.42, 5.87], [0.65, 4.71, 3.25], [6.1, 2.71, 0.21], [2.7, 8.28, 6.68], [5.95, 8.21, 4.44], [4.76, 6.23, 7.54], [5.65, 8.95, 10.01], [3.6, 2.11, 1.2], [0.39, 3.46, 9.58], [1.15, 3.87, 5.54], [3.95, 5.65, 2.37], [7.37, 9.51, 3.07], [4.11, 4.39, 0.12], [5.4, 7.82, 2.1], [4.13, 3.86, 7.04], [3.34, 0.5, 7.54], [4.15, 2.45, 8.85], [6.63, 3.24, 2.8], [4.96, 8.57, 7.7], [8.11, 7.12, 3.5], [4.69, 5.73, 5.01], [3.01, 2.04, 5.57], [8.2, 2.89, 8.64], [0.07, 5.14, 7.75], [8.41, 2.9, 1.1], [1.91, 9.87, 4.94], [9.35, 7.28, 9.68], [6.71, 2.76, 6.71], [7.49, 7.24, 1.13], [2.32, 5.09, 8.95], [8.99, 3.17, 6.23], [10.11, 6.46, 1.69], [3.45, 8.04, 3.79], [0.93, 2.39, 1.64], [9.33, 5.54, 5.13], [9.23, 2.84, 3.63], [4.5, 6.83, 10.04], [1.84, 2.82, 7.69], [1.92, 4.68, 1.22], [0.74, 9.28, 0.23], [8.8, 0.71, 1.65], [1.65, 8.7, 2.34], [3.04, 8.97, 9.21], [6.16, 0.83, 8.67], [5.94, 0.75, 1.63], [6.76, 6.82, 6.13], [0.42, 7.59, 4.0], [5.15, 3.31, 4.85], [0.03, 9.04, 6.15], [8.07, 9.38, 9.93], [6.78, 6.97, 8.95], [1.99, 7.02, 0.31], [7.86, 5.12, 7.39], [8.45, 7.93, 7.49], [6.68, 9.77, 6.32], [4.27, 9.69, 5.36], [8.31, 4.99, 2.49], [8.51, 0.57, 7.67], [3.08, 3.58, 3.35], [2.25, 5.97, 4.46], [1.09, 0.13, 7.86], [5.86, 1.07, 4.27], [2.57, 5.68, 6.76], [8.39, 0.75, 5.06], [2.22, 1.1, 9.76], [0.33, 0.31, 3.24], [8.41, 5.04, 9.95], [1.03, 7.53, 8.23], [7.23, 4.61, 4.87]], "P": [[5.08, 1.35, 6.52], [8.22, 8.53, 5.2], [6.18, 5.96, 3.3], [0.74, 6.81, 6.14], [1.33, 2.25, 3.92], [9.31, 8.62, 1.98]]}}, "density": {"method": "The volume that VASP's r²SCAN gave after the learned potential's quench.", "known_error": "Against 31 measured amorphous metals it was 3% high on average, and its root-mean-square error in a change was 9%.", "g_per_cm3": 7.21}}